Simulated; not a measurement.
{"material": "amorphous Si₅Se₉₅", "family": "infrared chalcogenide glasses", "design": {"base": "Se", "second": "Si", "second_percent": 5, "third": null, "third_percent": 0, "fourth": null, "fourth_percent": 0}, "nominal_atomic_percent": {"Se": 95.0, "Si": 5.0}, "method": "A learned potential (a NEP) cooled 6 melts of about 100 atoms (starting temperature 1200 K) at 0.7 K/ps, under 0.3 GPa, and another, PET-MAD, annealed them. r²SCAN+rVV10 then relaxed each glass's atoms and volume at 0 K. The melts were cooled under a load, which was chosen to bring six trial glasses near their measured densities. So fast a quench leaves more disorder than a real glass has, and the composition may really crystallise or unmix. VASP then calculated the cells in r²SCAN+rVV10 at one k-point, without spin. A cell counts as relaxed if no force is over 0.15 eV/Å. A learned potential proposes how the ions follow a strain or a field, and directions in which it slides are pinned. That can leave one cell's modulus a fifth too high. The moduli are Voigt's averages, an upper bound. Neighbours are counted within 0.4 Å of the sum of their covalent radii but not across four-membered rings, and their means are over the atoms. The mean bond length averages each kind of bond's median. The formation energy is from the elements' crystals and molecules, whose runs had their own cutoff and k-meshes, with no correction. The electrons' responses are plain r²SCAN's. The spectrum is of independent electrons on a finer mesh, with the empty bands raised by HSE06's shift. Tauc's line is fitted where α is 100,000 to 400,000 per cm. The index is at 1550 nm, from that spectrum alone. The index leaves out the defects' absorption, below the Tauc gap or under 0.25 eV in r²SCAN. A nearly gapless cell's index can be a fifth from the others'.", "check_against_measurements": {"summary": "Against measurements on chalcogenide films and glasses, this method's mean error, and its root-mean-square error in a change, were: density 3% low and 4% (32 cases, and 1 with no value); Young's modulus 14% low and 20% (32 cases); index 7% high and 11% (18 cases); dielectric constant κ 4% high and 24% (8 cases, and 2 with no value); Tauc gap 22% low and 29% (27 cases). Over amorphous materials of all sorts, they were 1% high and 2% for 50 bond lengths, and 1% high and 13% for 53 coordination numbers. Between like materials the Tauc gap did no better than predicting no change. There were too few cases to judge dielectric constant κ. No formation energy or thermal conductivity was compared.", "properties": {"density": {"bar": "met", "least_change_taken_as_resolved": "10%"}, "Young's modulus": {"bar": "missed, with an error in a change of 20%, against a bar of 13% and 44% for predicting no change", "least_change_taken_as_resolved": "22%"}, "refractive index": {"bar": "missed, with an error in a change of 11%, against a bar of 3.5% and 22% for predicting no change", "least_change_taken_as_resolved": "13%"}, "mean bond length": {"bar": "missed, with an error in a change of 2.7% among films, against a bar of 2% and 22% for predicting no change", "least_change_taken_as_resolved": "4%"}, "mean coordination number": {"bar": "missed, with an error in a change of 13% (15% among films), against a bar of 10% and 69% for predicting no change", "least_change_taken_as_resolved": "17%"}}, "failed": {"Tauc gap, between like materials": "an error in a change of 29%, against a bar of 9% and 24% for predicting no change"}}, "remarks": ["Tauc's line is fitted to the cells' mean r²SCAN spectrum of independent electrons, raised by that much, where α is 100,000 to 400,000 cm⁻¹."], "density_g_per_cm3": {"mean": 4.1, "standard_error": 0.024, "cells": 6}, "youngs_modulus_gpa": {"mean": 11.64, "standard_error": 0.416, "cells": 6}, "refractive_index": {"mean": 2.55, "standard_error": 0.016, "cells": 4}, "static_dielectric_constant": {"mean": 7.565, "standard_error": 0.172, "cells": 4}, "tauc_gap_ev": {"mean": 1.471, "standard_error": 0.036, "cells": 4}, "mean_coordination": {"mean": 2.1, "standard_error": 0.0, "cells": 6}, "mean_bond_length_angstrom": {"mean": 2.345, "standard_error": 0.002, "cells": 6}, "formation_energy_ev_per_atom": {"mean": 0.019, "standard_error": 0.001, "cells": 6}, "reuss_lower_bound_on_youngs_modulus_gpa": 9.585, "neighbours": {"Se": {"Se": {"number": 1.789, "median_distance_angstrom": 2.357}, "Si": {"number": 0.211, "median_distance_angstrom": 2.294}}, "Si": {"Se": {"number": 4.0, "median_distance_angstrom": 2.294}}}, "spectrum": {"note": "Near and below the gap it includes the defect states that so fast a quench leaves.", "photon_energy_ev": [0.5, 1.0, 1.5, 2.0, 2.5, 3.0, 3.5, 4.0, 4.5], "epsilon_2": [0.0, 0.0, 0.0, 0.888, 4.034, 5.771, 6.787, 7.391, 7.017]}, "notes_on_the_results": {"remarks": ["HSE06's highest filled and lowest empty levels at Γ, which may be a defect's, lie 1.89, 1.85, 1.93, 1.82 eV apart in the cells. It puts the six levels on each side of the gap 0.63 eV further apart, on average, than r²SCAN does.", "The cells' own indices are 2.520, 2.539, 2.544, 2.594, and those cells' mean density is 4.089 g/cm³."]}, "run_times": ["melt and quench on a learned NEP in LAMMPS, and an anneal on PET-MAD-S 1.6, 6 runs (100 atoms): 968 to 1,345 s each on 4 vCPUs (AMD EPYC, Intel Xeon).", "r²SCAN+rVV10 relaxation in VASP, 6 runs (100 atoms): 877 to 1,584 s each on 16 vCPUs (AMD EPYC).", "r²SCAN response to a field in VASP, 4 runs (100 atoms): 1,037 to 2,839 s each on 16 vCPUs (AMD EPYC, Intel Xeon).", "r²SCAN+rVV10 force constants in VASP, 4 runs (100 atoms): 476 to 818 s each on 16 vCPUs (AMD EPYC).", "r²SCAN+rVV10 elastic constants in VASP, 6 runs (100 atoms): 676 to 1,878 s each on 16 vCPUs (AMD EPYC, Intel Xeon).", "HSE06 levels in VASP, 4 runs (100 atoms): 166 to 210 s each on 16 vCPUs (AMD EPYC, Intel Xeon).", "r²SCAN optical spectrum in VASP, 4 runs (100 atoms): 440 to 597 s each on 16 vCPUs (AMD EPYC, Intel Xeon)."]}